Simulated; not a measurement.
{"formula": "Sc6RhSn2", "space_group": "P-62m", "property": "optical response and colour of a metal", "method": {"name": "r²SCAN", "program": "dft", "known_error": "In our tests on 21 metals, its reflectance near 633 nm missed the measured one by 4 percentage points in the median, but by 19 to 28 in copper, TiN and AuAl₂, and in an earlier test by 38 in VN."}, "notes": ["The spectrum is that of independent particles, without local fields or spin–orbit coupling. The free electrons' damping isn't calculated, but taken as 0.1 eV. The transitions between bands are smeared by 0.1 eV, and their lifetimes, which would smooth peaks and dips, are left out.", "A reflectance is a flat surface's at normal incidence, and the colour is that of its mirror reflection in daylight. They and ε are means over polarisations. The film is free-standing and has that mean ε, and the sunlight is AM1.5G. The sphere is far smaller than the wavelength, and a value for a range is a mean over photon energy. The dip is the lowest clear local minimum from 390 to 750 nm, and its place is only rough.", "These are the figures of the magnetic order that is given, and can change much with that order. The plasma energy and colour can be far off if the moments are false.", "The lowest plasmon is taken as the first energy at which ε₁ rises through zero with an ε₂ under 2, or under 5 if that zero is sharp. The strongest peak of energy loss can lie far higher. Over 8 eV ε₁ often grazes zero, so the plasmon can be many eV wide, and another zero could have counted. Its energy hasn't been tested against measurement.", "The remaining notes are on the crystal's structure and ground state.", "r²SCAN can give a metal moments that are too large, or that the real one lacks, and can choose the wrong order."], "structure": {"cell": {"a": 7.99, "c": 3.654}, "sites": [["Sc", "3f", 0.3936, 0, 0], ["Sc", "3g", 0.757, 0, 0.5], ["Rh", "1a", 0, 0, 0], ["Sn", "2d", "1/3", "2/3", 0.5]], "relaxed_in": "r²SCAN", "starting_structure": "a calculated one from the Alexandria database"}, "values": {"unscreened_plasma_energy_of_free_electrons_eV": 2.8, "least_unscreened_plasma_energy_over_polarisations_eV": 1.5, "polarisation_of_plasmon_and_onset": "along c", "lowest_plasmon_eV": 13.99, "interband_onset_eV": null, "reflectance_percent": {"450 nm": 40, "550 nm": 44, "633 nm": 43, "650 nm": 43}, "permittivity_at_633_nm": {"ε1": 3.3, "ε2": 13}, "dip_in_reflectance": {"wavelength_nm": 430, "reflectance_percent": 40}, "interband_ε2": {"0.5 eV": 49, "0.75 eV": 40, "1 eV": 30, "1.25 eV": 22, "1.5 eV": 14, "2 eV": 12, "3 eV": 12, "5 eV": 8.6}, "colour_CIELAB": {"L*": 72, "a*": -3, "b*": 3, "C*": 4}, "sunlight_absorbed_by_an_opaque_piece_percent": 49, "daylight_through_a_10_nm_film_percent": 33, "width_of_hyperbolic_range_eV": 0.0, "absorption_of_a_small_sphere_in_water_um2_per_um3": {"400 to 700 nm": 16, "700 to 1350 nm": 7.6}, "mean_interband_ε2_from_800_to_2500_nm": 30}, "ground_state": {"method": "r²SCAN", "program": "dft", "energy_above_hull_meV_per_atom": 32, "magnetic_order": "ferromagnetic"}, "notes_on_the_results": {"notes": ["The free electrons' plasma energy is 2.80 eV (1.5 across c and 4.4 along c). The plasmon is given for light polarised along c, where the crystal conducts best. That polarisation's ε₁ first rises through zero at 1.74 eV, but with an ε₂ of 9.6 that is too damped to count as a plasmon. The lowest zero that is sharp, or has little loss, is the plasmon at 13.99 eV.", "For light polarised along c, the ε₂ of the transitions between bands is already over 1 at 0.3 eV, the lowest energy that is looked at, so no onset is given. A clear window, in which it stays under 1 just above the plasmon, is looked for only where the plasmon lies under 5 eV.", "At 633 nm, by axis, ε is 5.2 + 12i across c and −0.64 + 13i along c. Depending on the polarisation, it reflects 40% across c and 48% along c, a contrast of 8 points.", "Between 0.5 and 5 eV, a small sphere of it in water absorbs with its most prominent peak at 1.64 eV, where its cross-section for each volume is 14 μm² per μm³ and ε is −3.2 + 8.4i for the polarisation that absorbs most. By 5 eV that cross-section has risen further, to 53. The sphere's plasmon needs ε₁ near −3.5 and a small ε₂.", "From 0.3 eV, the lowest energy that is looked at, to 1.73 eV, ε₁ is negative for one polarisation and positive for another, and that is the widest of several such stretches. But to count as hyperbolic it has to be larger in size than ε₂ in both, and no such range is 0.05 eV wide. Within that stretch it comes nearest at 0.32 eV, where ε is 26 + 62i across c and −126 + 102i along c."]}, "run_times": {"this_property": ["r²SCAN single point with independent-particle optics (9 atoms, 672 k-points, 153 bands, k·p interpolation between the k-points, spin-polarised): 81 s on 16 vCPUs (AMD EPYC)."]}}